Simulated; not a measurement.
{"property": "XPS core-level shifts at a defect", "host": "α-Al₂O₃", "formula": "Al2O3", "space_group": "R-3c", "defect": "Cl on a site of O next to N on a site of O", "symbol": "Cl_O–N_O(0)", "charge": 0, "series": ["Core-level shifts of Cl in α-Al₂O₃", "Core-level shifts of N in α-Al₂O₃", "Core-level shifts of the host's atoms around a guest on a site of O next to N on a site of O in α-Al₂O₃"], "method": "Every value is calculated by DFT, and not measured, in the plane-wave PAW program VASP 6.6.1. The cell has 190 sites, on a lattice from r²SCAN in our DFT code, with one mean-value k-point, a cutoff of 410 eV and the PAW files Al_GW, Cl_GW, N and O. The start is the lowest state of this charge in an earlier search of many sites, shapes and spins, in r²SCAN and HSE06. Its relaxation is in the meta-GGA r²SCAN, as a closed shell. That state's bonds, charges and core levels are used to choose at most three atoms, within 5.5 Å of the defect. On that structure, r²SCAN, the screened hybrid HSE06 and the GGA PBEsol give each one's binding energy as the difference of two total energies (ΔSCF), without and with a whole core hole. Its electron leaves the cell, the valence electrons relax, and the atoms and the other core electrons are held. The hole has no spin, and there is no spin–orbit coupling. Such an energy holds a constant of the PAW file, so only its shift is given, from a reference in the same supercell. Our own code aligns each cell with the perfect one by its far atoms' core levels, and takes out the potential of a charged defect's images, as Kumagai and Oba's point charges (Phys. Rev. B 89, 195205) in the crystal's calculated static permittivity. Bader charges are from critic2, with the smooth valence density summed in the whole density's basins, so they can differ from all-electron ones. The warm-ups start from neutral atoms' density, which in a charged cell draws a harmless warning from VASP's mixer (BRMIX).", "definitions": "A positive shift is to a higher binding energy. It's that between two peaks of one sample, with one Fermi level, in the limit of few defects. A defect that moves the Fermi level also moves all the peaks together, which isn't counted. A charged defect's own potential is counted, with no screening by free carriers or by a nearby defect of the other sign. The initial-state part is from the Kohn–Sham core level in the ground state, and the screening part is the rest, which is negative where the electrons screen the hole better than at the reference. The final state is the one that an SCF with a closed shell reached, and there are no satellites, widths or intensities. Few atoms lie beside a dilute defect, so a shift doesn't show that its peak could be seen. A small v is a vacancy.", "lab_check": "This method missed its lab check, whose mark was a mean miss of 25%. On 36 shifts of a host's atom with one or two known bonds changed, r²SCAN's mean miss was 0.63 eV, or 56% of the measured shifts' mean size (59% in HSE06 and 52% in PBEsol). Of the 34 that were measured at 0.3 eV or more, it gave 33 the right sign and 1 almost no shift, but it gave the smaller shift of Si–H in silicon the wrong sign. All are lines of O, C, Si, Ge or As, so no metal's line was checked, and none was measured at a lone defect in a bulk crystal. They are of the same bond at a surface, at an interface or in a film, where its strain, screening and charge differ. Our shift was too large in 13 of the 14 where our defect was charged (mostly O–H), and too small in 15 of the 22 where it was neutral. On 6 shifts between two forms of a guest, mostly in heavily doped or implanted samples, r²SCAN's mean miss was 2.55 eV (89%), with every sign right. Most of that miss is from two shifts in SiO₂ between forms of opposite charge, which it made about 2.5 times too large.", "known_error": "In our tests in r²SCAN, a cell about twice as large moved 35 shifts at 16 charged defects by a mean 0.02 eV (1.5% of their mean size) and at most 0.08, and 12 shifts at 6 neutral ones by a mean 0.04 eV (6%) and at most 0.15, at a deep defect in silicon. A cutoff of 600 eV with harder PAW files for the light elements moved 20 shifts by a mean 0.01 eV (0.7%). Like atoms' core levels in the perfect cells differ by up to 0.04 eV, and mostly by under 0.01, so a shift of under 0.1 eV means little. Searching 61 defects again, with three times the random moves, found a lower state at 7 of their 183 stable charges (4%).", "notes": ["In our tests on a few gas molecules, the frozen core of this PAW file for Al put two Al 2p shifts a mean 0.15 eV (12%) off all-electron ΔSCF's in PySCF."], "lines": [{"line": "Cl 2p", "atom": "Cl1", "which": "the defect's own Cl", "neighbours_in_r²SCAN": "4 Al at 2.10 to 2.28 Å, 1 N at 2.67 Å and 5 O at 2.69 to 2.73 Å", "Bader_charge_in_r²SCAN_e": -0.92, "against": "the line of Cl_O(+1) in the same crystal", "shift_eV": {"r²SCAN": -0.7, "HSE06": -0.7, "PBEsol": -0.68}, "agreement_between_methods": "The three methods agree on the sign. They span 0.02 eV, or 3% of their mean size.", "parts_in_r²SCAN_eV": {"initial_state": -0.67, "screening": -0.03}, "alignment_and_images_included_in_r²SCAN_eV": -0.35, "reference_sites_in_r²SCAN": [{"neighbours": "4 Al at 2.13 to 2.26 Å and 8 O at 2.66 to 2.76 Å", "Bader_charge_e": -0.91}]}, {"line": "N 1s", "atom": "N2", "which": "the defect's own N", "neighbours_in_r²SCAN": "4 Al at 1.83 to 1.92 Å", "Bader_charge_in_r²SCAN_e": -2.3, "against": "the line of N_O(-1) in the same crystal", "shift_eV": {"r²SCAN": 0.6, "HSE06": 0.61, "PBEsol": 0.59}, "agreement_between_methods": "The three methods agree on the sign. They span 0.02 eV, or 3% of their mean size.", "parts_in_r²SCAN_eV": {"initial_state": 0.72, "screening": -0.12}, "alignment_and_images_included_in_r²SCAN_eV": 0.42, "reference_sites_in_r²SCAN": [{"neighbours": "4 Al at 1.82 to 1.89 Å", "Bader_charge_e": -2.32}]}, {"line": "Al 2p", "atom": "Al5", "which": "the Al whose bonds the defect changes most, or one of several such, which is on or near a site of its own, 1.9 Å from the nearest part of the defect", "neighbours_in_r²SCAN": "4 O at 1.78 to 2.10 Å, 1 N at 1.90 Å and 1 Cl at 2.28 Å", "Bader_charge_in_r²SCAN_e": 2.48, "against": "the line of Al in the perfect crystal", "shift_eV": {"r²SCAN": -0.48, "HSE06": -0.47, "PBEsol": -0.46}, "agreement_between_methods": "The three methods agree on the sign. They span 0.02 eV, or 4% of their mean size.", "parts_in_r²SCAN_eV": {"initial_state": -0.32, "screening": -0.16}, "alignment_and_images_included_in_r²SCAN_eV": 0.08, "reference_sites_in_r²SCAN": [{"neighbours": "6 O at 1.86 to 1.97 Å", "Bader_charge_e": 2.51}]}], "structure_in_r²SCAN": {"shape": "One Cl lies on a 4-fold site of O, with 4 Al at 2.10 to 2.28 Å, 1 N at 2.67 Å and 5 O at 2.69 to 2.73 Å. One N lies on a 4-fold site of O, with 4 Al at 1.83 to 1.92 Å. Those two atoms are 2.67 Å apart.", "largest_force_eV_per_Å": 0.01, "triplet_above_the_closed_shell_at_this_structure_and_k_point_eV": 6.69, "nearest_and_most_shifted_atoms": {"columns": "atom, x, y and z (Å from the defect's middle), Bader charge (e), and initial-state shift (eV; Al 2p, Cl 2p, N 1s and O 1s) from its own site in the perfect crystal, or for one of the defect's own atoms from its reference", "rows": ["Cl1 -1.130 -0.711 0.003 -0.92 -0.67", "N2 1.130 0.711 -0.002 -2.30 +0.72", "Al3 2.067 -0.650 0.788 +2.49 -0.56", "Al4 2.104 2.062 -0.776 +2.49 -0.63", "Al5 -0.144 0.783 -1.404 +2.48 -0.32", "Al6 -0.184 0.812 1.395 +2.48 -0.32", "Al7 -2.970 -0.702 1.023 +2.49 +0.16", "Al8 -0.163 -2.314 -1.004 +2.49 +0.18", "O9 -1.055 2.005 0.037 -1.67 -0.28", "O10 0.609 -0.677 2.219 -1.67 -0.16", "O11 -1.725 -2.121 -2.204 -1.67 +0.13", "O12 -1.966 0.581 2.206 -1.66 -0.02", "O13 0.651 2.140 -2.231 -1.68 -0.10", "O14 -2.019 -1.953 2.224 -1.67 +0.14", "O15 0.447 -0.847 -2.222 -1.67 +0.00", "O16 -1.897 0.811 -2.159 -1.67 +0.07", "O17 2.831 0.591 2.201 -1.68 -0.19", "O18 -4.244 -0.640 2.252 -1.67 +0.35", "O19 0.523 -3.400 -2.231 -1.67 +0.29"]}, "references": {"Cl_O(+1)": "One Cl lies on a 4-fold site of O, with 4 Al at 2.13 to 2.26 Å and 8 O at 2.66 to 2.76 Å.", "N_O(-1)": "One N lies on a 4-fold site of O, with 4 Al at 1.82 to 1.89 Å."}, "primitive_cell_Å": ["-4.7596 0.0000 0.0000", "2.3798 -4.1219 0.0000", "-2.3798 1.3740 4.3321"], "supercell_matrix": [[-2, -3, -1], [0, 2, -1], [3, 0, -1]], "nearest_image_Å": 12.7}, "run_times": ["r²SCAN relaxation in VASP, with core levels and a triplet's single point, 3 runs (190 atoms): 521 to 736 s each on 16 vCPUs (AMD EPYC, Intel Xeon).", "r²SCAN relaxation of the perfect cell in VASP, with core levels and Bader charges (190 atoms): 284 s on 16 vCPUs (AMD EPYC).", "r²SCAN single point in VASP, and its Bader charges in critic2, 4 runs (190 atoms): 181 to 329 s each on 16 vCPUs (AMD EPYC, Intel Xeon).", "r²SCAN single points without a core hole and with each, in VASP, from a semilocal warm-up, 5 runs (190 atoms): 305 to 570 s each on 16 vCPUs (AMD EPYC).", "HSE06 single point without a core hole, in VASP, from a semilocal warm-up, 4 runs (190 atoms): 737 to 979 s each on 16 vCPUs (AMD EPYC, Intel Xeon).", "HSE06 single point with a core hole, in VASP, from a semilocal warm-up, 7 runs (190 atoms): 929 to 1,391 s each on 16 vCPUs (AMD EPYC, Intel Xeon).", "PBEsol single points without a core hole and with each, in VASP, from a semilocal warm-up, 5 runs (190 atoms): 177 to 361 s each on 16 vCPUs (AMD EPYC).", "PBEsol single point without a core hole, in VASP, from a semilocal warm-up (190 atoms): 63 s on 16 vCPUs (Intel Xeon)."]}